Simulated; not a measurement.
{"formula": "CeOF", "space_group": "P4/nmm", "property": "refractive index and optical absorption", "method": {"name": "r²SCAN+U by independent particles, moved to HSE06's gap, without excitons, local fields, phonons or spin–orbit coupling", "program": "dft", "known_error": "We have no test on magnets, and in our tests on 54 other crystals with direct gaps over 1.2 eV, it missed the refractive index measured below the gap by 3% on average."}, "notes": ["Spin–orbit coupling, which is left out, splits a partly filled f shell, and may change the gap and this spectrum markedly.", "The onsets share the error of HSE06's gap. We have no test on such magnets, and in our tests on 44 magnetic insulators of 3d metals HSE06 missed the measured gap by 0.7 eV on average.", "The remaining notes are on the crystal's structure and ground state.", "In our tests on UO₂, CeO₂ and CeF₃, the gap in r²SCAN+U was about 1 to 3 eV too narrow (against the measured gaps in Chen and Kaltsoyannis, J. Phys. Chem. C 126, 11426, 2022; Lukens et al., Chemical Science, 2023; and Itoh et al., Journal of Luminescence, 2009).", "r²SCAN+U can choose the wrong magnetic order, or give one to a crystal that really has none."], "caution": "Some of these results are doubtful; see the notes after them.", "values": {"refractive_index_at_long_wavelengths": 1.81, "electronic_permittivity": 3.26, "refractive_index_at_589_nm": 1.83, "refractive_index_at_589_nm_by_polarisation": {"across c": 1.84, "along c": 1.81}, "birefringence_at_long_wavelengths": 0.041, "birefringence_at_589_nm": 0.043, "abbe_number": 38, "onset_of_direct_absorption_at_1_per_μm_eV": 3.91, "onset_above_band_gap_eV": 0.03, "onset_of_direct_absorption_at_10_per_μm_eV": 3.98, "direct_absorption_at_589_nm_per_μm": 0, "efficiency_of_an_ideal_solar_cell_0.5_μm_thick_by_direct_absorption_percent": 0.1}, "structure": {"origin_choice": 2, "cell": {"a": 4.034, "c": 5.77}, "sites": [["Ce", "2c", 0.25, 0.25, 0.215], ["O", "2a", 0.75, 0.25, 0], ["F", "2b", 0.75, 0.25, 0.5]], "relaxed_in": "r²SCAN+U (U = 1 eV on Ce)", "starting_structure": "a calculated one from the Materials Project"}, "ground_state": {"method": "r²SCAN+U", "program": "dft", "energy_above_hull_meV_per_atom": 0, "magnetic_order": "ferromagnetic", "kind_of_order_is_decided_in_this_method": false}, "notes_on_the_results": {"notes": ["Every transition is moved up by 2.14 eV, which makes the least direct gap 3.91 eV, as in HSE06. The band gap in HSE06 is 3.88 eV, and without phonons nothing is absorbed between the two.", "The transition across r²SCAN+U's least direct gap, at Γ, is weak: its Kane energy 2|p|²/m is 0.02 eV, as a mean over polarisations (0.02 across c and 0.00 along c). No transition at that point up to 3.0 eV higher has a mean Kane energy of 1 eV. But absorption is strong just above that gap, so the transition across the least direct gap doesn't describe the edge.", "The polarisations' onsets lie close together: their spread, from where one reaches 1 per μm to where all do, is 0.06 eV.", "Up to 11 eV, the mean ε₂, smoothed by 0.1 eV, has peaks of 1.3 at 4.1 eV, 0.74 at 5.5 eV and 2.5 at 8.0 eV.", "The shift exceeds the gap that it corrects, so the strength of the absorption near the edge is uncertain. Where that absorption is strong, the index is uncertain too, even at long wavelengths. In a magnet one shift for all transitions is crude, and those within an ion's own shell, which colour many such crystals, are missing. Its magnetic order, with its orbitals, has less symmetry than the given structure, and so adds to any difference between polarisations. Domains, or warmth, would average that part out. r²SCAN+U misplaces the f levels of Ce, so the transitions from or to them are unreliable.", "The order of its spins splits polarisations that the given structure makes alike, so the spread of the onsets is unsure, and the birefringence may owe something to that order.", "The remaining notes are on the crystal's structure and ground state.", "The magnetic order is undecided, since the lowest states are too close to rank with confidence.", "An order of the f orbitals shifts atoms by up to 0.04 Å, which is averaged out in the structure that is given."]}, "run_times": {"this_property": ["HSE06 single point with band energies, 2 runs (6 atoms, 72 k-points, spin-polarised): 8.6 min (bands at 2 k-points) and 13 min (bands at 5 k-points) on 16 vCPUs (AMD EPYC).", "r²SCAN+U single point with independent-particle optics, 2 runs (6 atoms, 512 k-points, spin-polarised): 2.3 min (1 k-point for the optics, 34 empty bands) and 9.2 min (45 empty bands, k·p interpolation between the k-points) on 4 vCPUs (Intel Xeon).", "Together these used 6.4 vCPU-hours."]}}